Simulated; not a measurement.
{"formula": "RbPuIrO6", "space_group": "C2/m", "property": "relaxed structure and formation energy", "method": {"name": "r²SCAN+U (U = 1 eV on Pu)", "program": "dft", "known_error": "On 18 oxides and halides of Np and Pu in our tests, each left out of the fit of its elements' energies, it missed measured formation enthalpies by 0.04 eV per atom on average, but, partly against estimated enthalpies, it put some halides 0.05 to 0.27 too low."}, "notes": ["A learned potential took the relaxation's first steps, and DFT finished it. No distortion of lower symmetry was looked for, except any that an order of spins or orbitals brings, so the crystal may be unstable against one.", "The values with spin–orbit coupling rest on a further run, with no atom moved and the spins started along c. All the others leave it out.", "The hull is built from a list of measured and predicted phases of these elements, in the same method. Most of those were relaxed by a learned potential and then loosely by DFT, which in a few left the potential's cell as it was.", "The energies of the metals with a U, and of O₂, F₂ and Cl₂, each have a shift that is fitted to measured formation enthalpies.", "The density takes Pu's mass number as 244.", "The states at the Fermi level are averaged over about 0.1 eV.", "A label such as Pu1 counts that element's sites, in the structure's order.", "The formation energy is relative to bcc Rb, Pu's fitted energy, fcc Ir and O₂'s fitted energy.", "Our list of phases has no other structure of this formula, so none was compared.", "The moments on plutonium are the spins alone, without the orbital moment, which opposes the spin and is usually as large or larger. The real moments on plutonium, and their order, may be quite different, or they may vanish.", "Plutonium has no stable isotope, so this crystal is radioactive.", "The formation energy isn't corrected for spin–orbit coupling.", "The magnetic orders were compared without spin–orbit coupling, which is strong on Ir, and can change which is lowest.", "r²SCAN+U can choose the wrong magnetic order, or give one to a crystal that really has none."], "caution": "Some of these results are doubtful; see the notes after them.", "values": {"formation_energy_eV_per_atom": -1.867, "energy_above_hull_meV_per_atom": 78, "band_gap_eV": 0.0, "states_at_fermi_level_per_eV_per_atom": 0.12, "unenhanced_sommerfeld_coefficient_mJ_per_K2_per_mol_of_atoms": 0.28, "density_g_per_cm3": 6.83, "volume_Å3_per_atom": 16.68, "magnetic_order": "ferrimagnetic", "kind_of_order_is_decided_in_this_method": true, "net_moment_μB_per_formula_unit": 0.78, "band_gap_with_spin_orbit_eV": 0.0, "states_at_fermi_level_with_spin_orbit_per_eV_per_atom": 0.12, "dimensions_of_bonding": 3, "is_polar": false, "nearest_neighbours_Å": {"Ir–O": 1.89, "Pu–O": 1.91, "Rb–O": 3.07}, "neighbours": {"Rb": "12 O at 3.07 to 3.66 Å [1 more O at 3.84 Å]", "Pu1": "6 O (4 at 2.04 and 2 at 2.33 Å) [PuO₆ octahedron, uneven bonds, angles 86 to 94°]", "Pu2": "6 O (2 at 1.91 and 4 at 2.18 Å, the nearest two 180° apart) [PuO₆ octahedron, uneven bonds, angles 87 to 93°]", "Ir": "6 O (2 at 1.89, 2 at 1.90 and 2 at 1.96 Å) [IrO₆ octahedron, angles 86 to 94°]", "O1": "2 Pu at 1.91 and 2.33 Å (133° apart) and 3 Rb (1 at 3.50 and 2 at 3.66 Å)", "O2": "2 Ir at 1.90 Å (147° apart) and 1 Rb at 3.07 Å", "O3 and O4": "1 Ir at 1.89 to 1.96 Å, 1 Pu at 2.04 to 2.18 Å and 2 Rb at 3.23 to 3.42 Å"}, "shortest_distances_of_other_pairs_Å": {"Ir–Ir": 3.64, "Pu–Ir": 3.73, "Pu–Pu": 3.89}, "lowest_mixture_of_other_formulas": [{"formula": "RbIr2O6", "space_group": "Fd-3m", "share_of_atoms": 0.5, "formation_energy_eV_per_atom": -1.115, "structure_is_from": "OQMD"}, {"formula": "Rb2Pu2O7", "space_group": "P-1", "share_of_atoms": 0.306, "formation_energy_eV_per_atom": -2.572, "structure_is_by_analogy": true}, {"formula": "PuO2", "space_group": "Fm-3m", "share_of_atoms": 0.167, "formation_energy_eV_per_atom": -3.613, "structure_is_from": "the Materials Project"}, {"formula": "O2", "share_of_atoms": 0.028}], "energy_above_that_mixture_meV_per_atom": 78}, "structure": {"cell": {"a": 13.005, "b": 7.286, "c": 7.779, "beta": 125.46}, "sites": [["Rb", "4i", 0.4095, 0, 0.6694], ["Pu", "2a", 0, 0, 0], ["Pu", "2c", 0, 0, 0.5], ["Ir", "4e", 0.25, 0.25, 0], ["O", "4i", 0.079, 0, 0.356], ["O", "4i", 0.3006, 0, 0.0353], ["O", "8j", 0.1231, 0.2047, 0.0555], ["O", "8j", 0.1268, 0.2173, 0.7084]], "relaxed_in": "r²SCAN+U (U = 1 eV on Pu)", "before_relaxation": {"source": "a calculated one from the Alexandria database", "space_group": "Imma", "cell": {"a": 7.263, "b": 7.802, "c": 10.563}, "sites": [["Rb", "4e", 0, 0.25, 0.6125], ["Pu", "4a", 0, 0, 0], ["Ir", "4c", 0.25, 0.25, 0.25], ["O", "4e", 0, 0.25, 0.3106], ["O", "4e", 0, 0.25, 0.9243], ["O", "16j", 0.1993, 0.0679, 0.1238]]}}, "notes_on_the_results": {"notes": ["The crystal's relaxation began in space group Imma with 18 atoms in the primitive cell, and didn't keep that symmetry.", "Through its 6 O, each Pu shares corners with 2 Pu (Pu–O–Pu 133°) and 4 Ir. Through its 6 O, Ir shares corners with 4 Pu and 2 Ir (Ir–O–Ir 147°). That count leaves out Rb.", "Occupations of the f shells' natural orbitals, out of 1 for each spin, with U = 1 eV on Pu: Pu1, majority 0.99, 0.97, 0.94, 0.52, 0.33, 0.21, 0.14 and minority 0.23, 0.20, 0.13, 0.12, 0.05 × 2, 0.00; Pu2, majority 0.99, 0.92, 0.77, 0.59, 0.27, 0.26, 0.11 and minority 0.35, 0.19, 0.18, 0.10, 0.09, 0.07, 0.00. These 5f orbitals are found without spin–orbit coupling, which would mix them, so the real states are combinations of them.", "The electrons with a U may settle in several states, and this is the lowest that a search found in this cell. The orbitals with a U have less symmetry than the starting structure, and the atoms were free to follow. An order of f orbitals can distort a crystal far more here than it really does.", "It has no gap, as the valence and conduction bands overlap, by at least 0.56 eV.", "With spin–orbit coupling it has no gap, as the valence and conduction bands, of both spins together, overlap by at least 0.14 eV. Without it there is none, as they overlap by at least 0.24 eV. The two overlaps come from different k-points, so a change in them needn't all be the coupling's.", "The crystal comes out as a metal with its U, which suits insulators: a U favours moments, and an order of charges or orbitals that would open a gap can be missed."]}, "run_times": {"relaxation_and_ground_state": ["The learned potential PET-OMat, first guess at the structure, which DFT may not use (18 atoms): 8 s on 4 vCPUs (Intel Xeon).", "r²SCAN+U single point, 17 runs (18 atoms): from 18 s (4×4×4 k-mesh, light settings) to 2.6 min (45 k-points, spin-polarised) on 4 vCPUs, summing to 24 min.", "r²SCAN+U single point, 34 runs (spin-polarised): from 18 s (18 atoms, 4×4×4 k-mesh, light settings) to 4.2 min (18 atoms, 300 k-points) on 16 vCPUs, summing to 60 min.", "r²SCAN+U search for the lowest filling of the orbitals, 3 runs (18 atoms, 2×2×2 k-mesh, spin-polarised, light settings): 60 to 98 s each on 4 vCPUs, summing to 4.1 min.", "r²SCAN+U relaxation, 9 runs: from 41 s (18 atoms, 144 k-points, 5 steps) to 32 min (36 atoms, 192 k-points, spin-polarised, 6 steps) on 16 vCPUs, summing to 78 min.", "r²SCAN+U single point with band energies, 2 runs (18 atoms, 336 k-points, spin-polarised): 3.6 min (bands at 22 k-points) and 5.3 min (bands at 226 k-points) on 16 vCPUs (Intel Xeon).", "r²SCAN+U single point with density of states (18 atoms, 4×4×4 k-mesh, 8×8×8 k-mesh for the density of states, spin-polarised): 2.5 min on 16 vCPUs (Intel Xeon).", "r²SCAN+U+SOC single point with density of states (18 atoms, 4×4×4 k-mesh, 8×8×8 k-mesh for the density of states): 16 min on 16 vCPUs (Intel Xeon).", "r²SCAN+U+SOC single point with band energies, 2 runs (18 atoms, 4×4×4 k-mesh): 4.9 min (bands at 17 k-points) and 36 min (with a search for the band edges over many further k-points) on 16 vCPUs (Intel Xeon).", "Together these used 57 vCPU-hours."]}}